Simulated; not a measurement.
{"formula": "MgZn3O4", "space_group": "Pmn2_1", "property": "core-level shift in X-ray photoemission", "of": {"line": "Mg 2p", "reference": "magnesium, in space group 194"}, "method": {"name": "r²SCAN without spin–orbit coupling, with a core electron taken out of one atom in a supercell of 64 atoms, and the valence electrons relaxed (ΔSCF). Our own script subtracts the reference crystal's result", "program": "VASP 6.6.1, with our DFT code and pydefect 0.10.1 for a charged supercell's images", "known_error": "In our tests on 16 lines of oxides with a gap, 11 shifts were 0.4 to 1.5 eV above the measured ones, by 1.1 on average, and the others, which were Ti's and those of the narrow-gap Bi₂O₂Se, were up to 0.8 below them."}, "notes": ["The hole leaves the supercell charged. The screening part includes a correction of +0.60 eV for its periodic images, with the electrons' permittivity of 3.7 to 3.8 that our DFT code gives in r²SCAN.", "Where Mg is bonded to oxygen or fluorine, as here, its line is less sure than usual. In our tests on oxides, a second code's shifts differed from VASP's by 0.3 to 0.5 eV.", "Counted from the valence band's top, as the known error's measurements of such crystals are too, a shift tells as much of that top as of the atom's charge. Counted from the Fermi level, as most spectra are, the line would lie higher by up to that top's real distance from the conduction band. The top is r²SCAN's, whose error differs between kinds of state, so a small shift between two crystals with unlike tops may be the functional's.", "A positive shift is a higher binding energy than the reference's. The initial-state part is from the level's depth in the ground state, and the screening part is positive where the hole is screened less well than in the reference. Satellites, vibrations and surfaces are left out.", "The level's depth is from the crystal's own cell, and the screening part from two runs of the supercell with the same settings, with the hole and without. There the hole's atom is a species of its own, and the others may have softer PAW files.", "The reference was calculated at its measured structure.", "The remaining notes are on the crystal's structure and ground state.", "The gap of an oxide of Zn, Cd, In or tetravalent Sn in r²SCAN is often half the real one."], "values": {"binding_energy_from_the_valence_band_top_eV": 47.88, "binding_energy_shift_eV": -1.62, "initial_state_part_eV": -3.75, "screening_part_eV": 2.14, "counted_from": "the valence band's top", "reference_counted_from": "the Fermi level"}, "structure": {"cell": {"a": 6.486, "b": 5.617, "c": 5.187}, "sites": [["Mg", "2a", 0, 0.1659, 0], ["Zn", "2a", 0, 0.8307, 0.4997], ["Zn", "4b", 0.2499, 0.3342, 0.5], ["O", "2a", 0, 0.1657, 0.6195], ["O", "2a", 0, 0.8339, 0.1175], ["O", "4b", 0.2487, 0.3326, 0.1178]], "relaxed_in": "r²SCAN", "starting_structure": "a calculated one from the Alexandria database"}, "ground_state": {"method": "r²SCAN", "program": "our DFT code", "energy_above_hull_meV_per_atom": 24, "magnetic_order": "none"}, "run_times": {"this_property": ["Our DFT code, r²SCAN DFPT permittivity and Born charges with their ground state (16 atoms, 96 k-points, further k-points of its own for the field's response): 46 s on 16 vCPUs (AMD EPYC).", "pydefect, image-charge correction: 2 s on 4 vCPUs (AMD EPYC).", "Its runs, timed or not, include those on its reference."]}}